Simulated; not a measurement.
{"property": "core-level binding energies and their shifts (XPS)", "surface": "hydroxylated wurtzite ZnO(0001), with 5.6 bridging OH per nm²", "species": "EtOH (ethanol), adsorbed whole. Its O is bonded to 1 Zn of the surface. It donates 1 hydrogen bond and accepts 1 hydrogen bond. Within the slab 4 Zn–O bonds opened.", "structure_from": "r²SCAN+rVV10 in our DFT code relaxed it, after a search with a learned potential. It's the lowest structure found in which the adsorbate stays whole, but the search also met a lower product of a reaction. In that functional it lies at -1.24 eV from the clean slab and the free adsorbate.", "series": ["Core levels after adsorption of water and the alcohols, ROH, on hydroxylated wurtzite ZnO(0001), with 5.6 bridging OH per nm², changing the group R", "Core levels after adsorption of ethyl compounds, EtX, on hydroxylated wurtzite ZnO(0001), with 5.6 bridging OH per nm², changing the head group X", "Core levels after adsorption of EtOH on hydroxylated (0001) faces of semiconductors, changing the compound", "Core levels after adsorption of EtOH on hydroxylated crystalline oxides, changing the oxide"], "slab": "The slab was cut from the bulk crystal, with 4 bilayers, of which the lowest 2 are held. It has one OH for every two top Zn, at places that were sought with the learned potential PET-MAD and ranked in r²SCAN+rVV10. Its back has H on half of the O, which fills its bands. Here its cell has 18 H, 55 O, 48 Zn and 2 C in all, on 1.08 nm², which makes 0.92 of the added species per nm². The slab is undoped, so the field of the crystal's spontaneous polarisation isn't screened by carriers.", "definition": "A binding energy is the energy that takes one electron out of that atom's core shell, with the other electrons relaxed and the nuclei held, as in the main line of an X-ray photoelectron spectrum (XPS). It counts from the clean face's vacuum level, with the substrate's own lines held where they are on the clean face, as spectra are aligned in practice. A measured spectrum counts from the sample's Fermi level, and so lies several eV lower, so it's the distances between the lines here, the substrate's included, that compare with one. A shift is this line less the other, so that a positive one is a higher binding energy. Its initial-state part is the change in the depth of the shell's Kohn–Sham level without a hole, and its final-state part is the rest, which is negative where the hole is better screened. Satellites, multiplets and vibrations are left out.", "method": "Plane-wave PAW DFT in VASP 6.6.1, in r²SCAN, HSE06 and PBEsol, all on that one structure, with a cutoff of 450 eV, real-space projectors, Gaussian smearing of 0.05 eV, the Γ point, and the Coulomb kernel cut off across the vacuum. The PAW files are H, O, Zn and C. Each energy is the difference of two self-consistent total energies, with and without the hole (ΔSCF). The hole is spherical and has no spin, and the rest of the core is frozen. The runs have no spin. The electron leaves the slab. Our own classical correction turns the thin slab, with a hole in every cell, into a thick solid with one hole. It treats the hole as a charge in a layered dielectric (after Komsa and Pasquarello, Phys. Rev. Lett. 110, 095505, 2013), whose permittivity is the slab's own answer to a field in r²SCAN. With a hole the bands' fillings are held, with few or no empty bands, so VASP's warnings of too few bands and of their order are expected. The energy is minimised until a step gains under 3 meV, or for at most 16 steps (twice, if those still gain over 30), in PBEsol from the ground state's orbitals, and then in each other functional from the last one's. That aims at the state which grows out of the ground state, though where the hole pulls an empty level down, electrons can drift into it. Charges are Bader's, from critic2, and count the hole's own. They're only a rough guide to a shift, since a hole makes its atom's basin swell, and the border between two atoms of one element moves easily. So a species' gain of Bader electrons overstates what the hole draws from the slab, most of all where its atom is bonded to the surface. A bond here is a distance within about 0.4 Å of the sum of two covalent radii.", "scale": "The calculation gives only differences, so each functional is made to match one measured line of each element, which no shift depends on: O 1s at 539.9 eV in H2O gas (as given by Ozaki et al., 2016); C 1s at 290.84 eV in CH4 gas (as given by Wang and Chong, 2025); Zn 2p3/2 at 1021.8 eV from the Fermi level in zinc (as given by the X-Ray Data Booklet), with HSE06 made to match r²SCAN on ZnMe2 gas instead. ", "known_errors": "Our lab check was on OH, water and small molecules on oxides, half of them on TiO₂. r²SCAN missed 14 measured shifts between two lines of one element in one sample by 0.30 eV on average, or 11% of their mean size (HSE06 by 0.31 eV and PBEsol by 0.29 eV), and by 1.1 at most, and had the right sign in 14 of the 14 of 0.2 eV or more. It missed 4 distances between lines of unlike elements by 0.34 eV on average, or 0.16% (HSE06 by 0.26 eV and PBEsol by 0.53 eV), and by 0.5 at most. That met our own marks. The scale of Zn is set in a metallic crystal, and carries over to other materials less well. On such scales r²SCAN's binding energies of gases were off from measurements by -0.1 to +0.1 eV for Sn, -1.2 to -0.3 eV for Ti, -1.1 to -0.3 eV for Cr, +0.3 to +0.4 eV for Fe and +0.2 to +0.9 eV for Co (at most 0.3%), and no other element was tested. A distance between such a line and another element's has that error too, and shifts between like compounds should be surer. On the molecules by which we chose the PAW files, r²SCAN's shifts differed on average from those of all-electron PySCF, whose whole core relaxes, by 0.03 eV for O (2%; 8 molecules; 0.05 eV in the final-state part alone), 0.05 eV for C (1%; 10 molecules; 0.03 eV in the final-state part alone) and 0.14 eV for Zn (6%; 3 molecules; 0.29 eV in the final-state part alone). In tests on a few insulators and semiconductors, a line moved by 0.03 eV on average and 0.16 at most with the holes twice as far apart, at the same coverage (21 holes, in PBEsol); by 0.03 eV on average and 0.10 at most with a thicker slab (9 holes, in PBEsol); by 0.01 eV on average and 0.08 at most with a finer k-mesh (15 holes, in PBEsol); by 0.03 eV on average and 0.13 at most with a cutoff of 600 eV and exact projectors (9 holes, in r²SCAN). Between our thin slabs of one compound, the distance of the substrate's own lines from each other varies by up to about 0.4 eV (0.7 in SrTiO₃). No shift of a surface species from a free molecule was checked against measurements, and such a one also has the error of the face's vacuum level. The lines are for this coverage, and include the field of the species in the other cells. In three PBEsol tests outside metals, a quarter of the coverage moved a line by 0.14 to 0.37 eV, or 14 to 27% of the species' change to the vacuum level. A line also depends on its structure: bonds 0.02 Å shorter moved one molecule's Hf 4f by 0.22 eV.", "substrate": {"about": "Its own lines are of a hole on one atom near the clean slab's middle, which is only 5 Å under its outermost atoms, moved by their initial-state shifts to the mean of that element's atoms there.", "doubt": "This polar slab has a field of its own, which tilted the inner levels by about 0.14 eV a bilayer in a PBEsol test of one ending. That lowers the top's lines against the substrate's own by roughly 0.2 eV, which isn't taken out, and can be most of a shift.", "binding_energy_eV": {"Zn 2p3/2": {"r²SCAN": 1024.07, "HSE06": 1024.06, "PBEsol": 1024.09}, "O 1s": {"r²SCAN": 533.28, "HSE06": 533.11, "PBEsol": 533.52}}, "standard_deviation_of_those_atoms'_levels_in_r²SCAN_eV": {"Zn": 0.13, "O": 0.07}, "electronic_permittivity_in_the_slab's_middle_in_r²SCAN": 4.6, "change_of_the_vacuum_level_from_the_clean_face's_in_r²SCAN_eV": 0.88}, "lines": [{"line": "O 1s", "atom": "O1", "which_is": "O in EtOH, bonded to H and C, and to Zn of the surface", "atoms_like_it_with_itself": 1, "bond_lengths_ang": {"H": [1.11], "C": [1.43], "surface Zn": [2.05]}, "hydrogen_bonds": ["accepted from O, 2.02 Å from the H", "donated to O, 1.33 Å from the H"], "height_over_the_clean_face's_outermost_heavy_atom_ang": 0.7, "binding_energy_eV": {"r²SCAN": 535.54, "HSE06": 535.5, "PBEsol": 535.63}, "shifts": [{"from": "the substrate's own line", "eV": {"r²SCAN": 2.27, "HSE06": 2.38, "PBEsol": 2.11}, "initial-state_part_in_r²SCAN_eV": 1.01, "final-state_part_in_r²SCAN_eV": 1.26}, {"from": "free EtOH's O bonded to H and C", "eV": {"r²SCAN": -3.22, "HSE06": -3.26, "PBEsol": -3.2}, "initial-state_part_in_r²SCAN_eV": -0.87, "final-state_part_in_r²SCAN_eV": -2.35}], "in_r²SCAN": {"bader_charge_without_and_with_the_hole_e": [-1.24, -0.74], "species'_gain_of_bader_electrons_with_the_hole": 0.24, "correction_for_the_hole's_images_already_included_eV": 3.13}}, {"line": "C 1s", "atom": "C2", "which_is": "C in EtOH, bonded to 2 H, O and C", "atoms_like_it_with_itself": 1, "bond_lengths_ang": {"H": [1.1, 1.1], "O": [1.43], "C": [1.51]}, "height_over_the_clean_face's_outermost_heavy_atom_ang": 1.5, "binding_energy_eV": {"r²SCAN": 290.07, "HSE06": 290.12, "PBEsol": 290.02}, "shifts": [{"from": "free EtOH's C bonded to 2 H, O and C", "eV": {"r²SCAN": -2.27, "HSE06": -2.26, "PBEsol": -2.34}, "initial-state_part_in_r²SCAN_eV": -0.74, "final-state_part_in_r²SCAN_eV": -1.53}], "in_r²SCAN": {"bader_charge_without_and_with_the_hole_e": [0.49, -0.57], "species'_gain_of_bader_electrons_with_the_hole": 0.16, "correction_for_the_hole's_images_already_included_eV": 3.27}}, {"line": "C 1s", "atom": "C3", "which_is": "C in EtOH, bonded to 3 H and C", "atoms_like_it_with_itself": 1, "bond_lengths_ang": {"H": [1.09, 1.09, 1.1], "C": [1.51]}, "height_over_the_clean_face's_outermost_heavy_atom_ang": 1.8, "binding_energy_eV": {"r²SCAN": 288.67, "HSE06": 288.71, "PBEsol": 288.63}, "shifts": [{"from": "free EtOH's C bonded to 3 H and C", "eV": {"r²SCAN": -2.06, "HSE06": -2.03, "PBEsol": -2.14}, "initial-state_part_in_r²SCAN_eV": -0.6, "final-state_part_in_r²SCAN_eV": -1.46}], "in_r²SCAN": {"bader_charge_without_and_with_the_hole_e": [0.01, -1.11], "species'_gain_of_bader_electrons_with_the_hole": 0.12, "correction_for_the_hole's_images_already_included_eV": 3.32}}, {"line": "Zn 2p3/2", "atom": "Zn4", "which_is": "surface Zn bonded to 3 O, and to O of the species", "atoms_like_it_with_itself": 1, "bond_lengths_ang": {"O": [1.95, 1.97, 1.99], "species O": [2.05]}, "height_over_the_clean_face's_outermost_heavy_atom_ang": -1.3, "binding_energy_eV": {"r²SCAN": 1024.53, "HSE06": 1024.58, "PBEsol": 1024.48}, "shifts": [{"from": "the substrate's own line", "eV": {"r²SCAN": 0.46, "HSE06": 0.52, "PBEsol": 0.4}, "initial-state_part_in_r²SCAN_eV": 0.26, "final-state_part_in_r²SCAN_eV": 0.2}], "in_r²SCAN": {"bader_charge_without_and_with_the_hole_e": [1.29, 1.87], "correction_for_the_hole's_images_already_included_eV": 2.85}}, {"line": "O 1s", "atom": "O5", "which_is": "surface O bonded to H and 2 Zn", "atoms_like_it_with_itself": 2, "bond_lengths_ang": {"H": [0.97], "Zn": [2.04, 2.05]}, "hydrogen_bonds": ["donated to O, 2.02 Å from the H", "accepted from O, 2.25 Å from the H"], "height_over_the_clean_face's_outermost_heavy_atom_ang": 0.2, "binding_energy_eV": {"r²SCAN": 533.96, "HSE06": 533.87, "PBEsol": 534.06}, "shifts": [{"from": "the substrate's own line", "eV": {"r²SCAN": 0.68, "HSE06": 0.75, "PBEsol": 0.54}, "initial-state_part_in_r²SCAN_eV": -0.25, "final-state_part_in_r²SCAN_eV": 0.93}], "in_r²SCAN": {"bader_charge_without_and_with_the_hole_e": [-1.33, -0.83], "range_of_the_like_atoms'_initial-state_shifts_from_this_one_eV": [0.0, 0.06], "correction_for_the_hole's_images_already_included_eV": 2.97}}, {"line": "Zn 2p3/2", "atom": "Zn6", "which_is": "surface Zn bonded to 4 O", "atoms_like_it_with_itself": 2, "bond_lengths_ang": {"O": [1.97, 1.99, 2.02, 2.04]}, "height_over_the_clean_face's_outermost_heavy_atom_ang": -1.3, "binding_energy_eV": {"r²SCAN": 1024.55, "HSE06": 1024.61, "PBEsol": 1024.51}, "shifts": [{"from": "the substrate's own line", "eV": {"r²SCAN": 0.48, "HSE06": 0.55, "PBEsol": 0.42}, "initial-state_part_in_r²SCAN_eV": 0.3, "final-state_part_in_r²SCAN_eV": 0.18}], "in_r²SCAN": {"bader_charge_without_and_with_the_hole_e": [1.28, 1.85], "correction_for_the_hole's_images_already_included_eV": 2.82}}, {"line": "O 1s", "atom": "O7", "which_is": "surface O bonded to H and Zn", "atoms_like_it_with_itself": 1, "bond_lengths_ang": {"H": [0.96], "Zn": [1.98]}, "hydrogen_bonds": ["accepted from O, 2.23 Å from the H", "accepted from O, 1.33 Å from the H"], "height_over_the_clean_face's_outermost_heavy_atom_ang": 0.6, "binding_energy_eV": {"r²SCAN": 534.93, "HSE06": 534.85, "PBEsol": 534.98}, "shifts": [{"from": "the substrate's own line", "eV": {"r²SCAN": 1.65, "HSE06": 1.73, "PBEsol": 1.46}, "initial-state_part_in_r²SCAN_eV": 0.22, "final-state_part_in_r²SCAN_eV": 1.43}], "in_r²SCAN": {"bader_charge_without_and_with_the_hole_e": [-1.27, -0.77], "correction_for_the_hole's_images_already_included_eV": 3.07}}], "agreement_of_the_functionals": {"shifts_whose_sign_they_agree_on": 8, "shifts_whose_sign_they_disagree_on": 0, "their_mean_span": "0.16 eV, or 10% of the shifts' mean size"}, "clean_face's_top_atoms'_binding_energies_in_r²SCAN_eV": ["O bonded to H and 3 Zn, 0.0 Å deep: 534.63", "Zn bonded to 5 O, 1.1 Å deep: 1024.53", "Zn bonded to 4 O, 1.4 Å deep: 1024.38", "O bonded to 4 Zn, 1.7 Å deep: 533.29", "O bonded to 4 Zn, 2.1 Å deep: 533.06"], "structure": {"about": "In Å, with z along the outward normal. The atoms with lines are numbered, and the rest of the species and the slab's nearest atoms follow.", "cell_ang": [[11.174, 0.0, 0.0], [-5.587, 9.677, 0.0], [0.0, 0.0, 24.0]], "atoms": ["O1 0.00 0.00 0.00", "C2 0.98 -0.62 0.84", "C3 2.11 0.35 1.11", "Zn4 0.36 0.34 -1.98", "O5 -0.98 2.65 -0.53", "Zn6 0.18 -2.99 -1.97", "O7 -2.08 -1.27 -0.07", "H 1.72 1.27 1.55", "H 2.64 0.60 0.18", "H 2.83 -0.09 1.79", "H 1.36 -1.53 0.36", "H 0.49 -0.92 1.77", "H -0.95 -0.56 0.03", "H -2.76 -0.94 0.52", "H -0.61 1.92 -0.02", "O -1.49 0.40 -2.62", "O 1.33 1.99 -2.46", "O -1.58 -2.69 -2.80", "Zn -2.52 -1.17 -2.01", "O 1.27 -1.36 -2.42", "O 1.28 -4.58 -2.45", "Zn -2.30 2.08 -1.98", "O -0.92 -4.01 -0.58", "Zn 0.19 3.59 -1.91", "H -1.27 -3.35 0.04", "H -0.95 4.84 0.01", "O -1.56 3.68 -2.83", "H 4.60 -1.31 0.24", "H 4.76 2.26 0.21", "Zn 3.24 2.09 -2.08", "O 4.85 2.11 -0.73", "Zn -2.37 -4.32 -1.98", "O 4.75 -1.14 -0.70", "Zn 3.21 -1.22 -2.07", "O -1.12 5.61 -0.54", "Zn 1.28 -1.29 -4.46", "Zn 1.29 -4.51 -4.47"]}, "run_times": ["the ground state of a slab in VASP, in PBEsol and then r²SCAN and then HSE06, with its answer to a field (123 atoms): 2,042 s on 16 vCPUs (AMD EPYC).", "a core hole of a slab in VASP, in PBEsol and then r²SCAN and then HSE06, 7 runs (123 atoms): 1,290 to 2,275 s each on 16 vCPUs (AMD EPYC, Intel Xeon)."]}